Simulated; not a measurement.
{"formula": "FeGeO3", "space_group": "C2/c", "property": "phonon spectrum", "method": {"name": "harmonic phonons by finite displacements in r²SCAN+U", "program": "The DFT code for the forces and phonopy 4.13 for the interpolation, with our own scripts for the force constants and sums", "known_error": "In our tests of r²SCAN on magnetic insulators, mostly with a U, the highest optical frequency at Γ, without any longitudinal shift, was typically 1% from the measured one and at worst 35% (17 crystals), and the entropy, which lacks the spins' part, up to 22% too low (4)."}, "notes": ["The force constants are from frozen waves at 9 distinct wavevectors, on a superlattice that is at least 13 Å across.", "The LO–TO splitting is from Born charges and ε∞ found by perturbation theory with PBEsol+U, on the crystal as relaxed in PBEsol+U, with a U of 3.5 eV on Fe, so the longitudinal modes and the highest frequency are less sure than the rest.", "The optical frequencies at Γ are without the shift of the longitudinal modes.", "The sums over the modes are given whether or not the crystal survives to each temperature, and leave out anharmonicity, thermal expansion and the spins' part.", "An instability between the calculated wavevectors could be missed, as could a weak one to a uniform strain.", "The Debye temperature is that of a Debye spectrum with the same mean frequency, and can lie far from the usual one, which rests on the sound waves.", "The dispersion's lines are in the reciprocal axes of the conventional cell, and run from Γ up to the wave that doubles the primitive cell. A point with * is interpolated, which is least sure for the lowest branches, and can make a real mode imaginary. At ζ = 0 the longitudinal modes have their shift for that direction.", "Wavevectors q are in the reciprocal axes of the conventional cell.", "The remaining notes are on the crystal's structure and ground state.", "In our tests on oxides, the gap in r²SCAN with a U missed measured ones by 0.5 eV on average, and was about as often too wide as too narrow.", "r²SCAN+U can choose the wrong magnetic order, or give one to a crystal that really has none."], "values": {"has_imaginary_modes": false, "highest_frequency_cm-1": 866, "optical_frequencies_at_gamma_cm-1": [103, 109, 133, 138, 145, 145, 147, 155, 161, 164, 187, 195, 199, 216, 225, 225, 241, 242, 245, 246, 263, 272, 278, 280, 291, 295, 310, 321, 325, 328, 357, 360, 365, 374, 390, 407, 407, 428, 445, 447, 450, 524, 549, 566, 575, 706, 707, 708, 717, 737, 770, 771, 785, 802, 803, 811, 818], "highest_longitudinal_frequency_at_gamma_cm-1": 849, "frequencies_at_zone_boundary_cm-1": {"q = (1/2, 1/2, 0)": [69, 74, 77, 81, 120, 127, 139, 143, 148, 154, 157, 164, 165, 178, 184, 199, 216, 216, 220, 230, 236, 245, 256, 266, 275, 276, 289, 294, 304, 318, 322, 329, 335, 346, 364, 367, 386, 394, 401, 414, 437, 442, 453, 455, 533, 552, 563, 585, 706, 708, 716, 721, 759, 767, 774, 792, 801, 803, 812, 856], "q = (1, 0, 0)": [80, 90, 96, 99, 99, 112, 117, 142, 150, 159, 160, 160, 173, 186, 191, 196, 207, 208, 220, 221, 225, 243, 245, 275, 279, 281, 289, 294, 318, 322, 322, 326, 337, 350, 351, 381, 383, 386, 402, 415, 416, 429, 464, 467, 522, 557, 557, 590, 706, 708, 722, 738, 743, 749, 788, 792, 795, 798, 804, 866], "q = (0, 0, 1/2)": [90, 90, 110, 110, 120, 120, 133, 133, 154, 154, 168, 168, 174, 174, 202, 202, 217, 217, 225, 225, 232, 232, 241, 241, 261, 261, 286, 286, 314, 314, 318, 318, 353, 353, 355, 355, 400, 400, 417, 417, 437, 437, 471, 471, 556, 556, 568, 568, 706, 706, 728, 728, 767, 767, 779, 779, 805, 805, 821, 821], "q = (1/2, 1/2, 1/2)": [102, 106, 114, 119, 125, 132, 132, 139, 143, 152, 157, 159, 172, 174, 200, 204, 208, 210, 224, 227, 231, 239, 245, 249, 254, 282, 283, 298, 302, 310, 316, 334, 341, 343, 349, 368, 388, 396, 402, 430, 432, 444, 447, 482, 550, 556, 569, 577, 706, 713, 719, 736, 757, 761, 779, 784, 802, 811, 813, 824], "q = (1, 0, 1/2)": [111, 111, 115, 115, 126, 126, 140, 140, 150, 150, 160, 160, 174, 174, 182, 182, 209, 209, 214, 214, 250, 250, 261, 261, 263, 263, 293, 293, 314, 314, 316, 316, 336, 336, 355, 355, 395, 395, 416, 416, 421, 421, 472, 472, 549, 549, 577, 577, 710, 710, 725, 725, 755, 755, 786, 786, 805, 805, 818, 818]}, "dispersion_cm-1": {"(ζ, 0, 0)": {"ζ = 0": [0, 0, 0, 103, 109, 133, 138, 145, 145, 147, 156, 161, 164, 187, 195, 206, 217, 225, 239, 241, 242, 247, 263, 264, 272, 278, 280, 291, 310, 315, 321, 325, 328, 360, 361, 365, 374, 390, 407, 407, 434, 445, 447, 450, 544, 549, 566, 575, 706, 707, 708, 717, 770, 771, 785, 787, 803, 811, 818, 839], "ζ = 1/2*": [51, 57, 96, 107, 113, 120, 129, 137, 144, 146, 153, 157, 172, 193, 197, 202, 205, 215, 218, 237, 242, 246, 252, 267, 268, 282, 293, 298, 307, 316, 323, 328, 335, 354, 354, 377, 383, 384, 401, 411, 425, 436, 455, 460, 536, 553, 560, 584, 707, 708, 715, 721, 759, 763, 789, 790, 799, 802, 810, 856], "ζ = 1": [80, 90, 96, 99, 99, 112, 117, 142, 150, 159, 160, 160, 173, 186, 191, 196, 207, 208, 220, 221, 225, 243, 245, 275, 279, 281, 289, 294, 318, 322, 322, 326, 337, 350, 351, 381, 383, 386, 402, 415, 416, 429, 464, 467, 522, 557, 557, 590, 706, 708, 722, 738, 743, 749, 788, 792, 795, 798, 804, 866]}, "(0, ζ, 0)": {"ζ = 0": [0, 0, 0, 103, 109, 133, 138, 145, 145, 147, 155, 163, 164, 195, 196, 199, 216, 225, 225, 241, 242, 245, 247, 267, 272, 278, 280, 291, 295, 310, 321, 325, 328, 357, 360, 374, 390, 395, 407, 428, 440, 445, 450, 469, 524, 549, 566, 587, 706, 707, 708, 737, 738, 770, 771, 794, 802, 803, 811, 848], "ζ = 1/2*": [48, 61, 95, 102, 103, 118, 127, 133, 144, 155, 160, 168, 168, 187, 195, 198, 210, 215, 215, 229, 236, 245, 260, 271, 276, 278, 280, 293, 307, 309, 323, 328, 334, 349, 360, 368, 388, 391, 405, 427, 428, 438, 456, 468, 523, 554, 563, 588, 706, 707, 714, 738, 739, 762, 776, 793, 797, 804, 809, 860], "ζ = 1": [80, 90, 96, 99, 99, 112, 117, 142, 150, 159, 160, 160, 173, 186, 191, 196, 207, 208, 220, 221, 225, 243, 245, 275, 279, 281, 289, 294, 318, 322, 322, 326, 337, 350, 351, 381, 383, 386, 402, 415, 416, 429, 464, 467, 522, 557, 557, 590, 706, 708, 722, 738, 743, 749, 788, 792, 795, 798, 804, 866]}, "(0, 0, ζ)": {"ζ = 0": [0, 0, 0, 103, 109, 133, 139, 145, 145, 147, 156, 161, 164, 187, 195, 202, 216, 225, 226, 241, 242, 245, 247, 263, 272, 278, 280, 291, 295, 310, 321, 325, 328, 360, 365, 374, 390, 403, 407, 407, 445, 447, 450, 468, 543, 549, 566, 575, 706, 707, 717, 731, 764, 770, 771, 785, 803, 811, 818, 831], "ζ = 1/4": [50, 56, 106, 109, 122, 129, 135, 135, 144, 154, 156, 158, 169, 177, 188, 196, 209, 220, 228, 233, 239, 246, 250, 254, 260, 271, 286, 293, 314, 315, 323, 324, 335, 346, 357, 378, 381, 395, 413, 424, 439, 442, 455, 482, 542, 560, 565, 573, 705, 706, 721, 731, 765, 770, 773, 786, 802, 810, 816, 832], "ζ = 1/2": [90, 90, 110, 110, 120, 120, 133, 133, 154, 154, 168, 168, 174, 174, 202, 202, 217, 217, 225, 225, 232, 232, 241, 241, 261, 261, 286, 286, 314, 314, 318, 318, 353, 353, 355, 355, 400, 400, 417, 417, 437, 437, 471, 471, 556, 556, 568, 568, 706, 706, 728, 728, 767, 767, 779, 779, 805, 805, 821, 821]}}, "density_of_states": {"bin_width_cm-1": 50, "percent_of_modes": [0, 3, 11, 11, 11, 9, 10, 7, 7, 3, 2, 5, 0, 0, 7, 7, 5, 0]}, "mean_frequency_cm-1": 379, "mean_frequency_by_element_cm-1": {"Fe": 201, "Ge": 295, "O": 467}, "debye_temperature_of_the_mean_frequency_K": 728, "widest_gap_cm-1": 114, "branch_groups": [{"branches": 44, "range_cm-1": [0, 487], "kinetic_energy_percent": {"O": 50, "Fe": 27, "Ge": 22}}, {"branches": 4, "range_cm-1": [522, 590], "kinetic_energy_percent": {"O": 81, "Ge": 19}}, {"branches": 12, "range_cm-1": [704, 866], "kinetic_energy_percent": {"O": 88, "Ge": 12}}], "zero_point_energy_meV_per_atom": 70.5, "vibrational_free_energy_meV_per_atom": {"50 K": 70, "100 K": 69, "200 K": 61, "298 K": 45, "600 K": -38, "1000 K": -203}, "vibrational_entropy_J_per_K_mol_atoms": {"50 K": 0.9, "100 K": 4.3, "200 K": 12.0, "298 K": 18.7, "600 K": 33.4, "1000 K": 45.4}, "isochoric_heat_capacity_J_per_K_mol_atoms": {"50 K": 2.4, "100 K": 7.6, "200 K": 14.8, "298 K": 18.6, "600 K": 22.9, "1000 K": 24.1}, "isochoric_specific_heat_at_298_K_J_per_g_K": 0.526, "mean_on_site_force_constant_N_per_m": {"Fe": 159, "Ge": 561, "O": 252}, "rms_displacement_along_one_axis_at_298_K_Å": {"Fe": 0.078, "Ge": 0.067, "O": 0.083}, "rms_displacement_along_one_axis_at_0_K_Å": {"Fe": 0.043, "Ge": 0.035, "O": 0.056}, "rms_displacement_by_axis_at_298_K_Å": {"Fe": {"a": 0.083, "b": 0.078, "c": 0.074}, "Ge": {"a": 0.066, "b": 0.07, "c": 0.066}, "O": {"a": 0.085, "b": 0.085, "c": 0.08}}}, "structure": {"cell": {"a": 9.823, "b": 9.163, "c": 5.211, "beta": 101.79}, "sites": [["Fe", "4e", 0, 0.0914, 0.25], ["Fe", "4e", 0, 0.7294, 0.25], ["Ge", "8f", 0.1994, 0.4078, 0.2834], ["O", "8f", 0.1159, 0.2596, 0.1186], ["O", "8f", 0.1195, 0.09, 0.6415], ["O", "8f", 0.1413, 0.4346, 0.5851]], "relaxed_in": "r²SCAN+U (U = 2.5 eV on Fe)", "starting_structure": "a measured one from the Crystallography Open Database"}, "ground_state": {"method": "r²SCAN+U", "program": "dft", "energy_above_hull_meV_per_atom": 8, "magnetic_order": "antiferromagnetic"}, "notes_on_the_results": {"notes": ["The zone's boundary is listed only where a wave doubles the cell. The softest mode there has 41% of its kinetic energy on Ge, 37% on Fe and 21% on O.", "The forces are those of its calculated antiferromagnetic order at 0 K."]}, "run_times": {"this_property": ["r²SCAN+U single point, 199 runs (spin-polarised): from 36 s (40 atoms, 64 k-points) to 17 min (160 atoms, 16 k-points) on 16 vCPUs, summing to 15 h.", "PBEsol+U single point, 4 runs (40 atoms, spin-polarised): from 16 s (24 k-points) to 31 s (96 k-points) on 16 vCPUs (AMD EPYC), summing to 87 s.", "PBEsol+U search for the lowest filling of the orbitals (40 atoms, 6 k-points, spin-polarised, light settings): 97 s on 4 vCPUs (AMD EPYC).", "PBEsol+U relaxation, 2 runs (40 atoms, spin-polarised): 24 s (54 k-points, 2 steps) and 41 s (24 k-points, 6 steps) on 16 vCPUs (AMD EPYC).", "PBEsol+U single point with band energies, 2 runs (40 atoms, 84 k-points, spin-polarised): 40 s (bands at 21 k-points) and 87 s (bands at 107 k-points) on 16 vCPUs.", "PBEsol+U DFPT permittivity and Born charges with their ground state (40 atoms, 54 k-points, 96-point k-mesh for the field's response in a reduced basis, spin-polarised): 16 min on 32 vCPUs (AMD EPYC).", "phonopy, phonon spectrum and thermal properties from given force constants (20 atoms): 16 s on 4 vCPUs (Intel Xeon).", "phonopy, phonon density of states from given force constants (20 atoms): 5 s on 4 vCPUs (Intel Xeon).", "phonopy, phonon dispersion from given force constants (20 atoms): 4 s on 4 vCPUs (Intel Xeon).", "Together these used 253 vCPU-hours."]}}